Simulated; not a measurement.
{"formula": "Na5MnO4", "space_group": "Pmn2_1", "property": "piezoelectric response", "method": {"name": "r²SCAN+U (U = 1.7 eV on Mn), from the Berry phases and stresses of strained cells, the Born charges and the vibrations at Γ, at 0 K, with those charges from Berry phases, and with the electronic permittivity in HSE06, in its magnetic order", "program": "dft", "known_error": "In our tests of r²SCAN on three crystals like wurtzite, d₃₃ was 2 to 20% from the measured one, and a soft crystal's coefficients, or those whose electrons' and atoms' parts largely cancel, can be much further off; none of those tests was on a magnet."}, "notes": ["Perturbation theory here doesn't take r²SCAN with spin, so the electronic permittivity, on which k² and g rest in part, is HSE06's. In our tests HSE06's electronic permittivity was 5% below the measured one in MnO, and 7 to 25% below PBEsol+U's in four oxides.", "The coefficients are the independent ones of one domain, in Voigt's notation, with x along a and y in the plane of a and b. e is for a held strain, and d for a free crystal. Both change sign in the inverted crystal.", "The remaining notes are on the crystal's structure and ground state.", "In our tests on oxides, the gap in r²SCAN with a U missed measured ones by 0.5 eV on average, and was about as often too wide as too narrow.", "r²SCAN+U can choose the wrong magnetic order, or give one to a crystal that really has none."], "values": {"largest_longitudinal_e_C_per_m2": 0.34, "largest_longitudinal_d_pC_per_N": 5.8, "largest_shear_d_pC_per_N": 14.4, "size_of_hydrostatic_d_pC_per_N": 3.1, "largest_longitudinal_g_mV_m_per_N": 82.9, "largest_thickness_coupling_k2_percent": 1.7, "largest_shear_thickness_coupling_k2_percent": 7.0, "largest_clamped_film_e31f_C_per_m2": 0.36, "largest_harvesting_figure_GPa": 1.9, "e_C_per_m2": {"e15": 0.26, "e24": 0.32, "e31": 0.34, "e32": 0.2, "e33": 0.06}, "d_pC_per_N": {"d15": 7.5, "d24": 14.4, "d31": 2.9, "d32": 1.1, "d33": -0.9}, "elastic_constants_GPa": {"C11": 111, "C12": 42.2, "C13": 32.7, "C22": 108, "C23": 40.8, "C33": 88.4, "C44": 22.3, "C55": 34.9, "C66": 36.2}}, "structure": {"cell": {"a": 7.74, "b": 5.981, "c": 5.775}, "sites": [["Na", "2a", 0, 0.1779, 0], ["Na", "4b", 0.1781, 0.5715, 0.3024], ["Na", "4b", 0.1988, 0.1063, 0.4922], ["Mn", "2a", 0, 0.6728, 0.7441], ["O", "2a", 0, 0.3744, 0.6226], ["O", "2a", 0, 0.7865, 0.0504], ["O", "4b", 0.2253, 0.7567, 0.6446]], "relaxed_in": "r²SCAN+U (U = 1.7 eV on Mn)", "starting_structure": "a calculated one from the Materials Project"}, "ground_state": {"method": "r²SCAN+U", "program": "dft", "energy_above_hull_meV_per_atom": 21, "magnetic_order": "antiferromagnetic"}, "notes_on_the_results": {"notes": ["The longitudinal e is largest in size along (x, y, z) = (0.80, 0.00, 0.60), at +0.34 C/m². Of that, +0.15 comes from the electrons with the atoms held, and +0.19 from the atoms' shifts.", "A plate's most nearly longitudinal thickness vibration has a coupling k² of up to 1.7%, with the plate's normal along (x, y, z) = (0.00, 0.78, 0.63). Along it, the static permittivity with the cell held is 7.6, and the stiffness against stretching is 94 GPa. A shear thickness vibration's k² is up to 7.0%, with the normal along b. Its motion is along (x, y, z) = (0.00, 0.00, 1.00), with an e of 0.32 C/m² in size and a stiffness at zero field of 22.3 GPa. The static permittivity along that normal is 7.0.", "In a film that its substrate holds in the plane, the transverse coefficient e₃₁,f, which is the charge on its faces for a stretch in the plane, is up to 0.36 C/m² in size, with the film's normal along (x, y, z) = (0.00, 0.85, 0.53). With that normal, e₃₁,f is −0.36 C/m² for a stretch along (x, y, z) = (0.00, −0.53, 0.85), against +0.05 for one across that. Of the −0.36, −0.17 comes from the electrons with the atoms held, and −0.19 from the atoms' shifts, to which the vibration at 102 cm⁻¹ (62% Na, 20% Mn and 18% O, by kinetic energy) gives −0.28. The harvesting figure e₃₁,f²/ε is up to 1.9 GPa, with the normal along (x, y, z) = (0.00, 0.85, 0.52), where the film's relative permittivity is 7.6.", "In size, the largest longitudinal d is 5.8 pC/N, along (x, y, z) = (0.00, 0.83, 0.56). The largest voltage coefficient g of a plate with electrodes on its faces, which is d over the free crystal's permittivity, both along its normal, is 82.9 mV m/N, along (x, y, z) = (0.00, 0.84, 0.54). The largest shear coefficient of any cut is 14.4 pC/N in size, with the field along b, and the shear in a plane that contains the field. The hydrostatic coefficient, which is the polarisation that an equal pressure on all sides gives, is 3.1 pC/N in size. For a field along the polar axis, in whichever sense gives the larger result, the least of the three principal strain coefficients is −0.9 pC/N.", "For comparison, the crystal was relaxed again and calculated wholly in PBEsol, with a U of 3.9 eV on Mn. Its volume there is 0.9% larger. Its gap on the k-mesh is then 1.67 eV. That gives a largest longitudinal e of 0.33 C/m² and d of 5.5 pC/N. That relaxation, and any run in PBEsol with phonons or Berry phases, count in this record's times, but not in its values."]}, "run_times": {"this_property": ["r²SCAN+U finite-difference Γ-point phonons with their ground state (40 atoms, 36 k-points, spin-polarised): 26 min on 16 vCPUs (Intel Xeon).", "r²SCAN+U single point with Berry-phase polarisation, 42 runs (40 atoms, spin-polarised): from 26 s to 2.8 min (both of those: 60 k-points) on 16 vCPUs, summing to 62 min.", "HSE06 single point (40 atoms, 12 k-points, spin-polarised): 12 min on 16 vCPUs (Intel Xeon).", "HSE06 DFPT permittivity and Born charges with their ground state (40 atoms, 12 k-points, further k-points of its own for the field's response, spin-polarised): 16 min on 32 vCPUs (Intel Xeon).", "PBEsol+U single point, 2 runs (40 atoms, 16 k-points, spin-polarised): 31 to 33 s each on 4 vCPUs (AMD EPYC).", "PBEsol+U single point (40 atoms, 80 k-points, spin-polarised): 30 s on 16 vCPUs (AMD EPYC).", "PBEsol+U search for the lowest filling of the orbitals (40 atoms, 6 k-points, spin-polarised, light settings): 25 s on 4 vCPUs (AMD EPYC).", "PBEsol+U relaxation (40 atoms, 16 k-points, spin-polarised, 5 steps): 19 s on 16 vCPUs (AMD EPYC).", "PBEsol+U single point with band energies, 3 runs (40 atoms, 80 k-points, spin-polarised): from 28 s (bands at 6 k-points) to 75 s (bands at 59 k-points) on 16 vCPUs (AMD EPYC), summing to 2.4 min.", "PBEsol+U DFPT Γ-point phonons, permittivity and Born charges with their ground state (40 atoms, 36 k-points, further k-points of its own for the field's response, spin-polarised): 15 min on 16 vCPUs (Intel Xeon).", "PBEsol+U single point with Berry-phase polarisation, 7 runs (40 atoms, 90 k-points, spin-polarised): 23 to 64 s each on 16 vCPUs, summing to 4.0 min.", "Together these used 41 vCPU-hours."]}}